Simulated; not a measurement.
{"formula": "Y12Co6Pb", "space_group": "Im-3", "property": "magnetocrystalline anisotropy and orbital moments", "method": {"name": "r²SCAN with spin–orbit coupling, by second variation with a local stand-in for r²SCAN's exchange–correlation kernel in the spins' response", "program": "dft", "known_error": "We haven't tested its orbital moments against measurements."}, "notes": ["Orbital moments are means over a site's atoms, within atomic spheres, in second variation, and positive where parallel to the atom's spin.", "The finest k-mesh has 125 points, with 247 empty bands and a smearing of 0.1 eV.", "The remaining notes are on the crystal's structure and ground state.", "r²SCAN puts the magnetic metals Cr, Fe and Co too low in energy beside many of their compounds, so one that has been made can seem unstable, most of all where that element is among its competing phases.", "r²SCAN can give a metal moments that are too large, or that the real one lacks, and can choose the wrong order."], "structure": {"cell": {"a": 9.744}, "sites": [["Y", "24g", 0, 0.1935, 0.3032], ["Co", "12e", 0.1105, 0, 0.5], ["Pb", "2a", 0, 0, 0]], "relaxed_in": "r²SCAN", "starting_structure": "a calculated one from the Materials Cloud three-dimensional crystals database, as copied in the data set Massive Atomic Diversity"}, "values": {"anisotropy_constant_MJ_per_m3": null, "orbital_moments_μB": {"spins along a": {"Y": -0.004, "Co": 0.044}}}, "ground_state": {"method": "r²SCAN", "program": "dft", "energy_above_hull_meV_per_atom": 13, "magnetic_order": "ferrimagnetic"}, "notes_on_the_results": {"notes": ["Spin–orbit coupling is added to the collinear state by second variation. In r²SCAN the spin moments within atomic spheres are Y −0.13, Co 0.96 μB.", "The crystal and its order are cubic, so to second order in the coupling no direction is favoured. The fourth-order constant that is left isn't calculated. In a metal it is usually some hundredths of a MJ/m³, but can be much more where an atom has a large orbital moment."]}, "run_times": {"this_property": ["r²SCAN single point with force-theorem magnetic anisotropy (19 atoms, 5×5×5 k-mesh, spin-polarised): 81 s on 16 vCPUs (AMD EPYC)."]}}